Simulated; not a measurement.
{"formula": "CuNiF5", "space_group": "P-1", "property": "surface energy and work function", "of": {"face": "(1 0 0)", "terminations": ["F, with F at 0.97 Å and F at 1.38 Å beneath it as cut", "F, with F at 0.42 Å and CuNi at 0.73 Å beneath it as cut"]}, "method": {"name": "r²SCAN on a slab", "program": "dft", "known_error": "In our r²SCAN tests on four faces of Fe and Ni, work functions were 0.25 to 1.0 eV too low, and Fe's mean surface energy matched measurement; other magnets' are untested."}, "notes": ["The slab was started in the crystal's magnetic order, and no other was tried at the face.", "The surface stress is rough: in our test on one face of a metal, it went from 0.8 to 1.9 N/m with the mesh and the thickness.", "The moments are sizes, for each element's outermost atoms, however deep those lie. Each is within a sphere whose radius is about 0.4 of its atom's shortest bond, so a change in that bond at the face changes the value by that alone.", "The cut breaks 4.1 Ni–F (1.85 Å) bonds per nm², besides 8.3 Cu–F (2.67 Å) contacts, for the two new faces together.", "The slab's two sides differ, so its energy and stress are their means, and any pair of numbers is in the order of the terminations.", "The slab's atoms weren't shaken in DFT, so any distortion that orders the orbitals at the face may have been missed. In our tests with a U on six faces whose ions have a choice of orbitals, shaking lowered two surface energies, by 12 and 23%.", "The slab is bare and stoichiometric. A learned potential (PET-OMat) chose its cut and starting positions, from which r²SCAN relaxed it, with its middle held. A reconstruction may have been missed, and no other thickness was tried.", "The remaining notes are on the crystal's structure and ground state.", "Without a U, r²SCAN can turn an insulating oxide or halide with moments into a metal.", "r²SCAN can give a metal moments that are too large, or that the real one lacks, and can choose the wrong order."], "caution": "Some of these results are doubtful; see the notes after them.", "structure": {"cell": {"a": 3.703, "b": 4.755, "c": 5.089, "alpha": 92.25, "beta": 103.58, "gamma": 108.43}, "sites": [["Cu", "1a", 0, 0, 0], ["Ni", "1g", 0, 0.5, 0.5], ["F", "1h", 0.5, 0.5, 0.5], ["F", "2i", 0.0926, 0.8406, 0.319], ["F", "2i", 0.2152, 0.7522, 0.8454]], "relaxed_in": "r²SCAN", "starting_structure": "a calculated one, made by putting other elements into a structure from the Materials Project or the Crystallography Open Database and relaxing it with the learned potential PET-OMat", "slab": {"atoms": 28, "thickness_A": 13.6, "surface_cell": {"a": 4.75, "b": 5.09, "gamma": 92.3}}}, "values": {"mean_surface_energy_J_per_m2": 0.41, "work_function_eV": [9.05, 6.87], "mean_tensile_surface_stress_averaged_over_directions_N_per_m": 0.3, "outer_atoms_move_out_from_slab_middle_A": [{"F": -0.13}, {"F": 0.07}], "moment_within_spheres_of_topmost_atoms_μB": [{"Ni": 0.66, "Cu": 0.6}, {"Ni": 1.46, "Cu": 0.62}], "their_moment_within_spheres_in_the_crystal_μB": [{"Ni": 1.2, "Cu": 0.54}, {"Ni": 1.2, "Cu": 0.54}]}, "ground_state": {"method": "r²SCAN", "program": "dft", "energy_above_hull_meV_per_atom": 51, "magnetic_order": "ferromagnetic"}, "notes_on_the_results": {"notes": ["The work function lies outside the usual range, so it may be wrong.", "In r²SCAN+U (U = 2.4 eV on Ni) the crystal has a gap of 0.11 eV. Here it's relaxed and cut without the U, which our slabs keep only for closed shells, or for magnets with a clear gap. The slab's d or f electrons may still have settled in other orbitals than the crystal's, which isn't checked directly.", "Another cut of this face, which the learned potential puts about as low or lower, wasn't calculated to the end or failed a check."]}, "run_times": {"this_property": ["The learned potential PET-OMat, first guess at the structure, which DFT may not use (7 atoms): 9 s on 4 vCPUs (AMD EPYC).", "The learned potential PET-OMat, screening and relaxations of candidate slabs, 4 runs (at most 96 atoms): from 33 s (1 face) to 7.0 min (15 faces) on 16 vCPUs (AMD EPYC), summing to 11 min.", "r²SCAN relaxation in a fixed cell, 4 runs (spin-polarised, cell with vacuum): from 71 s (21 atoms, 60 k-points, 7 steps) to 4.2 min (56 atoms, 32 k-points, 8 steps) on 16 vCPUs (AMD EPYC), summing to 9.7 min.", "r²SCAN single point, 8 runs (spin-polarised): from 44 s (7 atoms, 2,640 k-points) to 3.9 min (56 atoms, 66 k-points, cell with vacuum) on 16 vCPUs (AMD EPYC), summing to 16 min.", "Together these used 9.9 vCPU-hours.", "These runs were for 4 cuts of its faces together."]}}